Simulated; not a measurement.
{"formula": "CaNi4Si2", "space_group": "P4_2/mnm", "property": "Bader charges", "method": {"name": "r²SCAN, with Bader's analysis of the density", "program": "our DFT code", "known_error": "In our tests on over 100 crystals, our DFT code's and VASP's mean charges of an element differed by 0.01 e in the median, and by about 0.3 e at most, in perchlorates, where our DFT code's match a calculation with all the electrons."}, "notes": ["A Bader charge is not an oxidation state: in a salt it's usually smaller, and in an alloy it also counts how the atoms share the space.", "Our own script averages the atoms' charges, and gives any maximum of the density on a bond between two like atoms of a non-metal or metalloid to those atoms.", "Electrons between the atoms, as in an electride, count as an atom's unless the density has a maximum there."], "structure": {"cell": {"a": 7.163, "c": 3.6}, "sites": [["Ca", "2a", 0, 0, 0], ["Ni", "8i", 0.16, 0.583, 0], ["Si", "4f", 0.2745, 0.2745, 0]], "relaxed_in": "r²SCAN", "starting_structure": "a calculated one from the Alexandria database"}, "values": {"mean_charges_e": {"Ca": 1.33, "Ni": -0.35, "Si": 0.04}, "mean_basin_volumes_Å3": {"Ca": 11.7, "Ni": 13.0, "Si": 14.3}}, "ground_state": {"method": "r²SCAN", "program": "our DFT code", "energy_above_hull_meV_per_atom": 41, "magnetic_order": "none"}, "run_times": {"this_property": ["Our DFT code, r²SCAN single point with Bader charges (14 atoms, 450 k-points): 52 s on 4 vCPUs (AMD EPYC)."]}}